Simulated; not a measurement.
{"formula": "NaLiPaSe3", "space_group": "P2_1/m", "property": "band gap", "method": {"name": "HSE06, without phonons or spin–orbit coupling", "program": "dft", "known_error": "We have no test on such magnets, and in our tests on four magnetic dioxides of actinides HSE06 missed the measured gap by 0.3 eV on average."}, "notes": ["Whether the gap is direct is judged in the zone of the magnetic cell, which is twice as large as the crystal's primitive cell and folds its bands.", "Spin–orbit coupling, which is left out, splits a partly filled f shell, and may change this gap markedly.", "The remaining notes are on the crystal's structure and ground state.", "Few compounds of Pa have been made, so a missing competing phase is likelier than usual.", "A partly filled 5f shell has several states in r²SCAN, and a calculation can end in one that is up to 0.1 eV per atom above the lowest, with another gap and another ranking of the magnetic orders.", "r²SCAN puts the filled 5f levels of protactinium too high and the empty ones too low, so the real gap may be much wider than r²SCAN's.", "r²SCAN+rVV10 can choose the wrong magnetic order, or give one to a crystal that really has none."], "caution": "The crystal's structure or ground state is in some doubt; see the notes after the results.", "structure": {"cell": {"a": 7.171, "b": 4.202, "c": 9.856, "beta": 91.41}, "sites": [["Na", "2e", 0.0853, 0.25, 0.179], ["Li", "2e", 0.7895, 0.25, 0.4811], ["Pa", "2e", 0.4061, 0.25, 0.8117], ["Se", "2e", 0.0822, 0.25, 0.6593], ["Se", "2e", 0.4352, 0.25, 0.3383], ["Se", "2e", 0.7303, 0.25, 0.0059]], "relaxed_in": "r²SCAN+rVV10", "starting_structure": "a calculated one from the Alexandria database"}, "values": {"band_gap_eV": 2.07, "gap_type": "indirect, but nearly direct", "least_direct_gap_eV": 2.09, "band_gap_with_spin_orbit_eV": null}, "ground_state": {"method": "r²SCAN+rVV10", "program": "dft", "energy_above_hull_meV_per_atom": 33, "band_gap_eV": 0.69, "band_gap_with_spin_orbit_eV": 0.55, "magnetic_order": "antiferromagnetic"}, "notes_on_the_results": {"notes": ["HSE06 with spin–orbit coupling isn't set up here for magnets. The change that the coupling makes in r²SCAN+rVV10 would leave a gap of 1.93 eV, but what it does to this partly filled shell there needn't hold in HSE06.", "The remaining notes are on the crystal's structure and ground state.", "The crystal's relaxation moved far from the starting structure.", "The ground state's moments on protactinium are the spins alone, without the orbital moments that spin–orbit coupling brings. The real moments on protactinium, and their order, may be quite different, or they may vanish.", "The ground state's band edges weren't searched for again with spin–orbit coupling, so its gap with that may be too wide."]}, "run_times": {"this_property": ["HSE06 single point with band energies, 2 runs (24 atoms, 12 k-points, bands at 8 k-points, spin-polarised): 32 to 42 min each on 16 vCPUs (Intel Xeon).", "PBEsol+U single point, 2 runs (24 atoms, 4 k-points, spin-polarised): 30 s to 5.7 min each on 4 vCPUs (Intel Xeon).", "PBEsol+U search for the lowest filling of the orbitals (24 atoms, 4 k-points, spin-polarised, light settings): 7.2 min on 4 vCPUs (Intel Xeon).", "Together these used 20 vCPU-hours."]}}